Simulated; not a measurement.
{"property": "capture of carriers at a defect's level", "host": "wurtzite GaN", "formula": "GaN", "space_group": "P6_3mc", "defect": "Al on a site of Ga next to Li on a site of Ga", "symbol": "Al_Ga–Li_Ga", "level": "(0/-1)", "series": ["Capture at the levels of Al_Ga–Li_Ga in wurtzite GaN", "Capture at the (0/-1) level of Al_Ga in wurtzite GaN, alone and with a neighbouring defect", "Capture at the (0/-1) level of Li_Ga in wurtzite GaN, alone and with a neighbouring defect"], "method": "Every value is calculated by DFT, and not measured, in our plane-wave PAW DFT code. Each is under its method's name: the screened hybrid HSE06; DD-r²SCAN, which is r²SCAN with a share of 1/ε∞ = 0.184 of unscreened exact exchange; the middle-range hybrid HISS; or plain r²SCAN, whose gap is too narrow. The cell has 156 sites, on r²SCAN's lattice, with one mean-value k-point and smooth cutoffs centred on 480 eV (HSE06 and HISS) and 510 eV (DD-r²SCAN and r²SCAN). Each charge's start came from a search of many sites, shapes and spins in r²SCAN and HSE06, on an earlier build. HSE06 relaxed those starts. To find two states that a downhill path joins, one charge's structure is then given the other charge and relaxed. Each method relaxed both states at those spins, and followed each along the line through the minima, with closed shells kept unpolarised. Lower electronic states were searched for at both minima's structures, and not at the other points. The points take a looser SCF tolerance than the default, which moved a test's energy by under 0.2 meV. Where the carrier leaves its orbital on the defect, the difference of the two curves is extended as a straight line. Levels have Kumagai and Oba's correction (Phys. Rev. B 89, 195205), and count from that method's own band edges. The ions beyond the cell are added, as a second vibration that a point charge displaces, to the relaxation energies, Huang–Rhys factors, light, barriers and cross-sections. Cross-sections follow Alkauskas, Yan and Van de Walle (Phys. Rev. B 90, 075202), on each method's anharmonic curves. All take HSE06's electron–phonon coupling with the bands within 26 meV of the edge, uncorrected for the cell's charge, and a point charge's Sommerfeld factor at HSE06's harmonic mean mass. That analysis is by our own code. There is no spin–orbit coupling, dispersion term, vibrational entropy or narrowing of the gap by vibrations.", "lab_check": {"result": "This kind missed most of the marks that were set before it was compared with measurements. Only its levels passed. The figures are HSE06's, mostly for Si, Ge and GaN, and no gate oxide or silicon nitride was checked.", "levels": "Passed in HSE06 and DD-r²SCAN, and missed in the other two. 55 of 57 were found, and missed by 0.13 eV on average (10% of the gap), and by up to 0.67. DD-r²SCAN's missed by 0.13, HISS's by 0.18 and r²SCAN's by 0.28. Differences within a host missed by 0.14 eV, which is 90% of their mean size, though those over 0.2 eV had the right sign in 93% of pairs. The only three in oxides (Ga₂O₃ and ZnO) were all about 0.4 eV too shallow (34 to 71% of their depth). HSE06's gaps of GaN and AlN are 8% too narrow, and the other hybrids' 5 to 16% too wide. Oxides' gaps may be further off.", "relaxation_energies": "Missed. 20 were too large by 0.17 eV on average (53% of the measured mean), as an offset and not a factor, and the other hybrids' were larger still. In GaN about 0.07 eV of that comes from how the measured ones are defined. Changes within a host were good to 28%, and those over 0.1 eV had the right sign in 96% of pairs. Ten phonon energies were 37% too low, largely as they leave out the ions beyond the cell.", "light": "Missed. All 16 energies were too low, by 0.45 eV on average (17%; DD-r²SCAN's missed by 12% and HISS's by 11%) and by up to 1.3 in ZnO, though changes over 0.2 eV within a host all had the right sign. Ten widths in GaN were within 11% on average, but their order was unreliable.", "cross_sections": "Missed badly. 30 of 44 got a value. The 16 that release under three times their relaxation energy were off by a median factor of 10, and by up to 10⁵. The other 14 were off by a median factor of about 6,000, and by up to 10¹⁰ or more, nearly all too low, as were all 7 at attractive centres.", "barriers": "Missed. The cross-sections' own had a value for only 11, which missed by 0.02 eV on average, or as much as their size. Of the 16 classical barriers on the curves, 8 were under 0.1 eV, and the rest were 0.12 to 2.3 eV. So a high barrier or a small cross-section here doesn't show that the real capture is slow."}, "known_error": "A random sample, of 69 levels of 25 defects, was repeated in HSE06 in a cell about twice as large, at one k-point. In gaps over 2 eV the levels moved by 0.3% of the gap on average, the relaxation energies by 1.5% of their mean and the barriers by 5% of theirs. In narrower gaps those were 1.3%, 7% and 27%, the last mostly in a few cases. Cross-sections typically moved under twofold, but at worst by over 10⁵ (in Ge). By the later, fuller set of those repeats, about one in nine distances between the minima, and one in seven Huang–Rhys factors, moved by 10% or more. Searching 26 crossings in all coordinates changed their barriers by about 20% of their mean, and lowered 5 by over 0.1 eV. In a small cell, VASP's HSE06 repeated 172 sums of the two relaxation energies to 0.3% of their mean in the wider gaps, and to 0.5% in the narrower. In one more it ended in another electronic state, and was 55% higher. A barrier that rests on an extended curve is rough. Searching 61 defects again, with three times the random moves, found a lower state at 7 of their 183 stable charges (4%).", "definitions": "Q is the mass-weighted distance along the straight line from the higher charge's minimum (x = 0) to the lower's (x = 1). A charge's relaxation energy is its energy at the other's structure above its own minimum. Its phonon energy is from the cell's curvature along Q about that minimum, and its Huang–Rhys factor counts the phonons in its relaxation. A barrier on the curves is the least classical energy at which the two states meet, with the carrier at its band's edge. Tunnelling or a crossing off the line can make a real activation energy far lower, and a repulsive centre's field adds to it. Marcus's is (released − λ)²/4λ, for the mean relaxation energy λ, where the two are within twofold. A capture is inverted if it releases more than the final charge's relaxation energy. Light's energies are vertical ones, between the level and that band's edge. They're given where they lie in the gap and both charges keep the carrier on the defect, and don't show that it glows. A width is at half height, for a Gaussian. It takes one vibration along the line for all those in the cell, and so is narrower than they would give wherever soft and stiff ones both take part. A cross-section is for direct capture by many phonons alone, into one final structure, and is the coefficient over √(3kT/m), with the density-of-states mass. It leaves out capture through excited or hydrogen-like states, other vibrations, Auger capture and light, so a real one can be far larger. The carrier is taken to be in its band, though many oxides trap holes by themselves. A host's atom between the sites, with an empty site beside it, has sometimes just swung aside by about 1 Å, with its bonds whole. A small v is a vacancy.", "notes_with_values_in_HSE06_unless_they_name_another_method": ["Some of these results are doubtful; see the notes after them."], "band_gap_eV": {"HSE06": 3.21, "DD-r²SCAN": 3.69, "HISS": 4.06, "r²SCAN": 2.36}, "level_above_valence_band_eV": {"HSE06": 0.6, "DD-r²SCAN": 0.88, "HISS": 1.0, "r²SCAN": 0.26}, "distance_between_the_minima_u½Å": {"HSE06": 1.73, "DD-r²SCAN": 1.8, "HISS": 1.92, "r²SCAN": 0.92}, "longest_move_of_an_atom_Å": {"HSE06": 0.16, "DD-r²SCAN": 0.17, "HISS": 0.19, "r²SCAN": 0.11}, "part_of_each_relaxation_energy_from_ions_beyond_the_cell_eV": 0.14, "states": [{"charge": 0, "net_spin_μB": 2, "structure_in_HSE06": "One Al lies on a 4-fold site of Ga, with 4 N at 1.84 to 1.92 Å. One Li lies on a 4-fold site of Ga, with 4 N at 1.92 to 2.34 Å. Those two atoms are 3.17 Å apart.", "relaxation_is_a_rough_one_from_an_extended_curve_in": "HSE06, DD-r²SCAN and r²SCAN", "relaxation_energy_eV": {"HSE06": 0.49, "DD-r²SCAN": 0.58, "HISS": 0.76, "r²SCAN": 0.23}, "phonon_energy_meV": {"HSE06": 34, "DD-r²SCAN": 35, "HISS": 37, "r²SCAN": 25}, "Huang_Rhys_factor": {"HSE06": 12.0, "DD-r²SCAN": 14.0, "HISS": 18.0, "r²SCAN": 4.8}}, {"charge": -1, "net_spin_μB": 1, "structure_in_HSE06": "One Al lies on a 4-fold site of Ga, with 4 N at 1.83 to 1.92 Å. One Li lies on a 4-fold site of Ga, with 4 N at 1.96 to 2.45 Å. Those two atoms are 3.16 Å apart.", "relaxation_energy_eV": {"HSE06": 0.66, "DD-r²SCAN": 0.74, "HISS": 0.88, "r²SCAN": 0.27}, "phonon_energy_meV": {"HSE06": 42, "DD-r²SCAN": 42, "HISS": 44, "r²SCAN": 40}, "Huang_Rhys_factor": {"HSE06": 14.0, "DD-r²SCAN": 16.0, "HISS": 18.0, "r²SCAN": 4.6}}], "electron_capture": {"reaction": "Al_Ga–Li_Ga(0) + e⁻ → Al_Ga–Li_Ga(-1)", "centre": "neutral", "energy_released_eV": {"HSE06": 2.61, "DD-r²SCAN": 2.81, "HISS": 3.06, "r²SCAN": 2.11}, "barrier_rests_on_an_extended_curve_in": "HSE06, DD-r²SCAN, HISS and r²SCAN", "barrier_on_the_curves_eV": {"HSE06": "1.3 to 2.3, by where the extension begins", "r²SCAN": "over 2.5"}, "Marcus's_barrier_eV": {"HSE06": 1.8, "DD-r²SCAN": 1.75, "HISS": 1.54, "r²SCAN": "over 2.5"}, "emitted_light_eV": {"HSE06": 1.96, "DD-r²SCAN": 2.07, "HISS": 2.19, "r²SCAN": 1.84}, "its_width_at_0_K_eV": {"DD-r²SCAN": 0.42, "HISS": 0.48, "r²SCAN": 0.3}, "absorbed_light_that_frees_the_carrier_eV": {"HISS": 3.82}, "doubts_on_the_cross_section": "The coupling along the line is very weak, as it is where symmetry forbids it, so other vibrations, or a band just past the edge, may carry the capture. The coupling was taken at a minimum beyond the stretch over which the curves follow one orbital, so it may be another orbital's.", "direct_multiphonon_cross_section_at_300_K_cm²": {"DD-r²SCAN": "under 1e-24", "HISS": "under 1e-24", "r²SCAN": "under 1e-24"}, "in_HSE06": {"coupling_eV_per_u½Å": 0.0013, "coupling_taken_at": "Al_Ga–Li_Ga(0)", "Sommerfeld_factor_at_300_K": 1.0}}, "hole_capture": {"reaction": "Al_Ga–Li_Ga(-1) + h⁺ → Al_Ga–Li_Ga(0)", "centre": "attractive", "energy_released_eV": {"HSE06": 0.6, "DD-r²SCAN": 0.88, "HISS": 1.0, "r²SCAN": 0.26}, "barrier_rests_on_an_extended_curve_in": "HSE06, DD-r²SCAN, HISS and r²SCAN", "barrier_on_the_curves_eV": {"HSE06": 0.01, "DD-r²SCAN": 0.05, "HISS": 0.03, "r²SCAN": 0.0}, "Marcus's_barrier_eV": {"HSE06": 0.0, "DD-r²SCAN": 0.02, "HISS": 0.01, "r²SCAN": 0.0}, "emitted_light_eV": {"HISS": 0.24}, "absorbed_light_that_frees_the_carrier_eV": {"HSE06": 1.26, "DD-r²SCAN": 1.62, "HISS": 1.87, "r²SCAN": 0.53}, "doubts_on_the_cross_section": "The coupling was taken at a minimum beyond the stretch over which the curves follow one orbital, so it may be another orbital's. A value over 3.2e-14 cm² passes what s-wave scattering allows at 300 K, so it only shows that the capture is very fast.", "direct_multiphonon_cross_section_at_300_K_cm²": {"HSE06": 6e-13, "DD-r²SCAN": 2.3e-13, "HISS": 4.1e-13, "r²SCAN": 2.6e-13}, "its_range_among_the_hybrids_in_decades": 0.4, "in_HSE06": {"coupling_eV_per_u½Å": 0.07, "coupling_taken_at": "Al_Ga–Li_Ga(0)", "Sommerfeld_factor_at_300_K": 12.0, "coefficient_at_300_K_cm³_per_s": 6e-06, "cross_section_cm²": {"150 K": 1.2e-12, "450 K": 3.9e-13}, "its_activation_energy_near_300_K_eV": -0.03}}, "agreement_between_methods": {"the_level_lies": {"in the gap's lower half": "HSE06, DD-r²SCAN, HISS and r²SCAN"}, "the_lower_barrier_on_the_curves_is": {"the hole's": "DD-r²SCAN, HISS and r²SCAN"}, "the_electron's_capture_is": {"inverted": "HSE06, DD-r²SCAN, HISS and r²SCAN"}, "the_hole's_capture_is": {"inverted": "HSE06, DD-r²SCAN, HISS and r²SCAN"}, "range_of_λ_among_the_hybrids_as_percent_of_its_mean": 35}, "atoms_in_HSE06": {"orbital_that_takes_the_carrier": "By Löwdin's projections at x = 0.5 and one k-point, which can make like atoms differ, it has 54% on N6 (mostly p), 6% on N5 (mostly p), 5% on N8 (mostly p) and 5% on N9 (mostly p), and 7% on the half of the atoms that is furthest from the defect.", "bonds_and_near_distances_that_change_most_Å_from_0_to_-1": ["N6–Li1 2.255 → 1.960", "N7–Li1 2.335 → 2.453", "N6–Ga1 1.945 → 1.882", "N6–Ga3 1.944 → 1.882", "Ga2–N6 1.959 → 1.903", "N1–Li1 1.921 → 1.975"], "columns": "atom | place at x = 0, in Å from the defect's middle | move to x = 1, in Å | moments at x = 0 and 1, in μB | Bader charges likewise", "nearest_atoms": ["Al1 | -0.84 1.34 0.07 | 0.01 -0.02 -0.01 | 0.00 0.00 | 2.48 2.48", "Li1 | 0.84 -1.34 -0.07 | -0.11 -0.07 -0.10 | 0.04 0.01 | 0.88 0.87", "N1 | 0.68 0.51 -0.55 | 0.01 0.01 -0.01 | 0.05 0.02 | -1.96 -1.96", "N2 | -0.87 3.15 -0.54 | 0.00 0.00 0.00 | 0.00 0.00 | -1.87 -1.87", "N3 | -2.42 0.45 -0.54 | 0.00 -0.01 0.00 | 0.00 0.00 | -1.87 -1.88", "N4 | -0.87 1.34 1.99 | 0.00 0.00 0.00 | 0.00 0.00 | -1.87 -1.87", "N5 | 2.37 -2.39 -0.56 | 0.02 0.01 -0.01 | 0.06 0.02 | -1.73 -1.74", "N6 | -1.04 -2.45 -0.63 | 0.12 0.07 0.06 | 0.68 0.02 | -1.31 -1.74", "N7 | 0.73 -1.43 2.26 | 0.00 0.00 0.02 | 0.69 0.70 | -1.30 -1.28", "Ga1 | -2.48 -1.37 0.10 | 0.06 -0.06 -0.04 | 0.02 0.00 | 1.69 1.68", "Ga2 | -0.85 -2.34 -2.57 | -0.01 0.00 0.11 | 0.02 0.00 | 1.69 1.68", "Ga3 | -0.84 -4.24 0.10 | -0.02 0.09 -0.04 | 0.02 0.00 | 1.69 1.69", "N8 | -4.04 -2.34 -0.56 | -0.02 0.00 0.01 | 0.05 0.00 | -1.67 -1.69", "N9 | -2.45 -5.11 -0.56 | -0.01 -0.01 0.01 | 0.04 0.00 | -1.67 -1.69"]}, "curves_in_HSE06": {"columns": "x | Q in u½Å | the cell's energy in eV above its own minimum, of Al_Ga–Li_Ga(0) | of Al_Ga–Li_Ga(-1). Brackets mark a point that the curve leaves out, as one charge's electrons are changing their state there or before it, and a dash one that wasn't obtained.", "points": ["-2.49 | -4.32 | 2.584 | –", "-1.81 | -3.14 | 1.392 | –", "-1.18 | -2.05 | 0.599 | –", "-0.59 | -1.03 | 0.150 | (0.747)", "0.00 | 0.00 | 0.000 | (0.513)", "0.25 | 0.43 | 0.025 | 0.317", "0.50 | 0.87 | 0.097 | 0.148", "0.75 | 1.30 | 0.200 | 0.038", "1.00 | 1.73 | (0.312) | 0.000", "1.48 | 2.57 | (0.565) | 0.160", "1.92 | 3.32 | – | 0.630", "2.33 | 4.04 | – | 1.437", "2.73 | 4.73 | – | 2.647"]}, "host_crystal": {"primitive_cell_Å": ["3.1839 0.0000 0.0000", "-1.5920 2.7574 0.0000", "0.0000 0.0000 5.1846"], "supercell_matrix": [[3, -1, 1], [-2, -3, 2], [1, -2, -2]], "nearest_image_Å": 12.6, "means_over_directions_in_r²SCAN": {"optical_permittivity": 5.43, "static_permittivity": 9.95, "mean_longitudinal_optical_phonon_meV": 91}, "masses_of_one_band_and_valley_in_HSE06": {"electron": {"density_of_states": 0.2, "harmonic_mean": 0.2}, "hole": {"density_of_states": 1.4, "harmonic_mean": 0.51}}}, "notes_on_the_results": {"notes_with_values_in_HSE06_unless_they_name_another_method": ["In HSE06 the range of the electron's barrier includes an extension from a point at which two orbitals seem to mix, which tends to be too high.", "In HSE06 the carrier changes its orbital on the defect between the minima. The curves keep to one orbital, so barriers beyond that change are less sure."]}, "run_times": ["HSE06 relaxation and search for lower electronic states in our DFT code, 3 runs (156 atoms): 22 to 28 s each on one H100.", "HSE06 in our DFT code: both charges' relaxations, the points of both curves, and the searches for lower electronic states (156 atoms): 223 s on one H100.", "HSE06 relaxation of the perfect supercell, and band edges in the primitive cell, in our DFT code (156 atoms): 19 s on one H200.", "HSE06 electron–phonon couplings with the band edges in our DFT code (156 atoms): 150 s on one H100.", "DD-r²SCAN in our DFT code: both charges' relaxations, the points of both curves, and the searches for lower electronic states (156 atoms): 223 s on one H100.", "DD-r²SCAN relaxation of the perfect supercell, and band edges in the primitive cell, in our DFT code (156 atoms): 17 s on one H200.", "HISS in our DFT code: both charges' relaxations, the points of both curves, and the searches for lower electronic states (156 atoms): 257 s on one H100.", "HISS relaxation of the perfect supercell, and band edges in the primitive cell, in our DFT code (156 atoms): 28 s on one H200.", "r²SCAN in our DFT code: both charges' relaxations, the points of both curves, and the searches for lower electronic states (156 atoms): 932 s on 32 vCPUs (Intel Xeon 6975P-C).", "r²SCAN relaxation of the perfect supercell, and band edges in the primitive cell, in our DFT code (156 atoms): 12 s on one H200."]}